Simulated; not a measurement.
{"formula": "MgAuF6", "space_group": "R-3", "property": "orbital make-up of the electronic states", "method": {"name": "r²SCAN, with Löwdin's projections of the states", "program": "our DFT code", "known_error": "In our tests on 61 crystals, our DFT code and VASP agreed within 0.05 eV on a centre and 1 point on a share nine times in ten, but another choice of orbitals often changes a share by 10 to 60% of itself, and typically moves a centre by 0.1 eV, or by 0.3 for an early metal's d and 0.7 for a metal's p."}, "notes": ["Our DFT code projects the states on free atoms' orbitals, made orthogonal by Löwdin's method, and our own script averages over energy, so counts and shares are approximate.", "A shell's centre is the mean energy of the middle 80% of its filled states, over all its element's atoms, and its marks are the means around their 10% and 90% points. Its count includes its share of the bonds, so a formally empty shell has one too.", "What a shell has below the lowest energy that is counted, as in the 2s bands of N, O and F, is left out, so its count can be short.", "Energies are from the valence-band top, and states are counted down to −12 eV. A shell may have gaps between its marks, so its centre is a mean and needn't be a level. Weight in a distant band can pull a mark far out, and the centre too.", "The shares of the highest filled and the lowest empty state are means over any states that are degenerate with them. Those within 0.3 eV can differ, since a flatter band nearby can outweigh that state.", "The rest of the states lies in shells that aren't named, such as most elements' outer s, or in no orbital, as between the atoms. Most metals' empty p shells aren't projected on, so their neighbours' counts and shares take in part of that weight.", "These states are calculated without spin–orbit coupling, which would split Au 5d.", "The remaining notes are on the crystal's structure and ground state.", "r²SCAN can choose the wrong magnetic order, or give one to a crystal that really has none."], "caution": "The crystal's structure or ground state is in some doubt; see the notes after the results.", "structure": {"cell": {"a": 5.019, "c": 13.962}, "sites": [["Mg", "3a", 0, 0, 0], ["Au", "3b", 0, 0, 0.5], ["F", "18f", 0.0001, 0.3526, 0.7492]], "relaxed_in": "r²SCAN", "starting_structure": "a calculated one from the Alexandria database"}, "values": {"filled_shells": {"Au 5d": {"electrons_per_atom": 8.3, "centre_eV": -4.87, "lower_mark_eV": -7.5, "upper_mark_eV": -1.3}, "F 2p": {"electrons_per_atom": 5.6, "centre_eV": -3.45, "lower_mark_eV": -6.2, "upper_mark_eV": -1.7}}, "shares_within_0.3_eV_of_the_valence_band_top_percent": {"F 2p": 57, "Au 5d": 40, "the rest": 4}, "shares_within_0.3_eV_of_the_conduction_band_bottom_percent": {"F 2p": 50, "Au 5d": 46, "the rest": 4}, "shares_of_the_highest_filled_state_percent": {"F 2p": 57, "Au 5d": 40, "the rest": 3}, "shares_of_the_lowest_empty_state_percent": {"F 2p": 48, "Au 5d": 46, "the rest": 5}, "other_spins_edge_below_the_valence_band_top_eV": 1.04, "other_spins_edge_above_the_conduction_band_bottom_eV": 0.07, "top_and_bottom_have_opposite_spins": false}, "ground_state": {"method": "r²SCAN", "program": "our DFT code", "energy_above_hull_meV_per_atom": 66, "magnetic_order": "ferromagnetic", "kind_of_order_is_decided_in_this_method": false}, "notes_on_the_results": {"notes": ["The remaining notes are on the crystal's structure and ground state.", "The magnetic order is undecided, since the lowest states are too close to rank with confidence.", "A distortion to a lower symmetry strains the crystal by up to 2.7% and shifts atoms by up to 0.08 Å, which is averaged out in the structure that is given.", "Without a U, the gap in r²SCAN of a compound with moments on an open d shell can be several times too narrow."]}, "run_times": {"this_property": ["Our DFT code, r²SCAN single point with density of states (8 atoms, 252 k-points, 2,340-point k-mesh for the density of states, spin-polarised): 56 s on 16 vCPUs (AMD EPYC)."]}}